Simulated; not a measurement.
{"material": "amorphous La₂O₃", "defect": "Nb in place of La", "method": "These results are calculated by density functional theory, in the hybrid HSE06 unless a key names another functional. The film is modelled by 6 periodic cells, with no surface, which were chosen from 9 for a low energy and a wide gap. First the learned potential PET-MAD-S 1.6 quenched them from the melt at about 400 K/ps, with springs to keep hot anions from pairing. r²SCAN then aged each by keeping whichever of over 100 local disturbances lowered it, and r²SCAN+rVV10 relaxed it to zero stress. Plain r²SCAN then relaxed its atoms once more. Each site is a random La atom of a cell. The film only relaxes about the defect, and isn't melted or annealed with it, so an impurity that was there during growth may be bonded otherwise. Our plane-wave PAW DFT code relaxed each charge at fixed volume and spin, first in r²SCAN (500 eV) from distorted starts and from the neighbouring charges' structures, and then in HSE06 (450 eV) from the best of those, at Γ. Spin–orbit coupling and zero-point motion are left out. Charged cells have Kumagai and Oba's correction, and vertical levels that of Gake et al., both in our own code, with the film's dielectric constants from perturbation theory in r²SCAN, at Γ in one to three of its cells.", "known_error": "In our tests, mostly on vacancies, H and main-group guests in oxides and nitrides, a site's thermodynamic level in HSE06 moved by 0.05 eV in VASP at the same structures (root mean square), by 0.2 in a cell four times as large, and by 0.2 with 60% more starts, which moved a mean of six sites by 0.1. Most hardly moved, and a few by 1 eV or more. Those starts moved HSE06's vertical levels by 0.4 eV, and formation energies in both HSE06 and r²SCAN by 0.2, apart from two sites in Si₃N₄. Where we compared them, HSE06's gaps of such cells lay from about 1.5 eV under measured ones (SiO₂ and AlN) to about 1 over (Nb₂O₅), so whether a level near an edge is in a real film's gap isn't settled.", "check_against_measurements": "In HSE06, eleven vertical levels in amorphous oxides were 0.9 eV from measured absorption, photoemission and detrapping energies (root mean square), which misses our bar of 0.6, though an absorption also has the attraction that these leave out. The error in a change was 1.2 eV, against 2.1 for predicting none. HSE06's thermodynamic levels in two silicate glasses failed against redox potentials in melts: under 80% of pairs were in order, and changes were worse than predicting none. A melt compensates each charge and these cells don't, and the errors follow the defect's charge, by about 1 eV for each unit.", "definitions": "A level is the Fermi level at which two relaxed charges are equal in energy, whatever barrier lies between them. A vertical level keeps the atoms of its first charge, and has no attraction between electron and hole. Each method's edges are its own highest filled and lowest empty levels of the same cell with nothing added. They can be tail states, and they and the film's own traps can lie on the miscoordinated atoms that a fast quench leaves. U is the level at which a charge gains an electron less that at which it loses one. It is given only at sites where every carrier is on or beside the defect, and the spin on the Nb changes in both steps with no bond between anions made or broken, so its mean needn't be the difference of the mean levels. A carrier counts as spread if under about half of it lies in a sphere of 15 atoms' volume. So small a cell can't hold a shallow, hydrogen-like state. A state with no unpaired electron is spin-restricted. Each method has its own state of each charge, which is the lowest that it found, except that one with a spread carrier has to be 0.7 eV lower to count, and one with a carrier trapped elsewhere 0.5 eV. Charges that weren't tried can be lower, as the film itself can trap further carriers. A bond is any contact within 0.45 Å of the covalent radii's sum that no third atom bridges at over 80°. Formation energies have the Fermi level at the method's own valence edge, and exchange atoms with bcc Nb and double hcp La. They leave out what the glass itself gained, where undoing the defect shows a gain. If the Nb held all the change, its formal valence would be the charge plus 3. An atom's spin or share is that in its Voronoi cell.", "charges_tried": ["+2", "+1", "0", "−1"], "site": "4 of 6", "place_angstrom": [5.42, 6.02, 7.64], "bonds_of_the_La_that_was_there_in_r2scan": "O at 2.36, O at 2.38, O at 2.42, O at 2.42, O at 2.43, O at 2.60 Å", "the_host_cells_atoms_by_number_of_bonds_in_r2scan": {"La": {"5": 1, "6": 29, "7": 12}, "O": {"3": 2, "4": 48, "5": 13}}, "structure_before_relaxing_made_from_the_r2scan_host": {"lattice_angstrom": [[11.757, 0.444, 0.135], [0.454, 12.668, -0.64], [0.139, -0.635, 12.331]], "positions_angstrom": {"La1": [8.71, 5.43, 1.19], "La2": [9.55, 11.95, 7.87], "La3": [7.86, 2.36, 2.75], "La4": [1.95, 3.36, 6.98], "La5": [11.93, 8.4, 2.04], "La6": [4.25, 1.99, 0.21], "La7": [7.84, 1.66, 11.31], "La8": [10.74, 0.7, 5.07], "La9": [5.92, 7.7, 11.26], "La10": [7.96, 8.59, 8.49], "La11": [1.58, 0.22, 9.69], "La12": [5.89, 8.88, 5.01], "La13": [4.77, 3.44, 4.09], "La14": [8.48, 4.96, 9.33], "La15": [11.64, 6.86, 7.69], "La16": [9.58, 9.23, 5.08], "La17": [0.75, 4.05, 10.49], "La18": [1.77, 1.39, 3.23], "La19": [6.97, 2.6, 7.31], "La20": [8.02, 5.66, 5.15], "La21": [7.64, 12.29, 4.85], "La22": [10.27, 7.35, 11.23], "La23": [2.16, 4.77, 1.53], "La24": [5.25, -0.96, 9.1], "La25": [11.74, 10.65, 10.45], "La26": [5.3, 6.48, 2.18], "La27": [1.14, 10.42, 6.13], "La28": [3.4, 10.69, 11.77], "La29": [4.45, 4.34, 10.56], "La30": [5.99, 12.09, 1.92], "La31": [3.02, 10.23, 2.89], "La32": [3.41, 8.79, 8.27], "La33": [8.03, 10.83, 11.3], "La34": [2.44, 7.03, 4.78], "La35": [10.4, 11.67, 1.53], "La36": [8.1, 8.89, 1.88], "La37": [10.56, 2.59, 7.92], "La38": [-0.41, 4.47, 4.18], "La39": [3.42, 0.09, 6.18], "La40": [2.16, 7.85, -0.99], "La41": [11.33, 1.46, 12.9], "O42": [1.22, 5.28, 5.9], "O43": [2.26, 9.37, 10.19], "O44": [12.27, 3.6, 2.28], "O45": [11.42, 0.79, 2.72], "O46": [8.13, 8.54, 11.21], "O47": [9.83, 7.42, 1.35], "O48": [8.14, 11.16, 1.25], "O49": [3.04, 2.19, 5.17], "O50": [7.15, 7.37, 3.6], "O51": [9.23, 4.46, 3.45], "O52": [9.61, 6.99, 8.87], "O53": [2.68, 3.68, -0.59], "O54": [0.21, 11.49, 8.22], "O55": [11.57, 2.82, 5.55], "O56": [4.14, 5.89, 12.44], "O57": [7.67, 10.12, 3.98], "O58": [8.8, 4.18, 7.06], "O59": [11.78, 2.26, 10.63], "O60": [3.45, 11.12, 7.32], "O61": [9.78, 4.99, 11.3], "O62": [6.14, 4.03, 8.84], "O63": [3.19, -0.22, 2.12], "O64": [0.87, 6.11, 3.08], "O65": [4.05, 6.95, 9.64], "O66": [11.14, 9.86, 0.01], "O67": [1.39, 9.01, 4.0], "O68": [4.2, 7.62, 6.37], "O69": [7.09, 7.39, 6.56], "O70": [13.69, 14.31, 7.12], "O71": [5.5, 10.52, 0.1], "O72": [5.76, 9.51, 9.17], "O73": [6.49, 4.34, 2.66], "O74": [6.12, 1.35, 4.09], "O75": [7.22, -0.28, 10.12], "O76": [0.99, 5.61, 12.44], "O77": [6.4, 1.03, 0.96], "O78": [5.87, 2.76, 11.55], "O79": [8.88, 1.02, 6.71], "O80": [3.78, -0.25, 10.81], "O81": [12.29, 7.08, 9.96], "O82": [5.61, 0.5, 7.2], "O83": [6.84, 6.63, 9.42], "O84": [1.34, 8.31, 6.98], "O85": [6.98, 7.05, 0.62], "O86": [3.42, 2.74, 2.22], "O87": [8.81, 0.43, 3.86], "O88": [9.71, -0.54, 12.38], "O89": [10.12, 6.95, 5.48], "O90": [10.69, 11.2, 5.74], "O91": [6.01, 4.39, 5.95], "O92": [0.95, -0.69, 11.87], "O93": [3.63, 5.39, 3.43], "O94": [8.66, 2.35, 9.26], "O95": [4.29, 8.31, 3.43], "O96": [7.96, 10.53, 6.83], "O97": [9.0, 3.03, 0.78], "O98": [5.02, 11.23, 4.12], "O99": [2.27, 9.46, 0.83], "O100": [10.22, 9.7, 2.94], "O101": [9.67, 10.15, 9.38], "O102": [11.62, 4.51, 8.41], "O103": [2.73, 4.11, 9.02], "O104": [1.92, 11.98, 4.32], "Nb105": [5.42, 6.02, 7.64]}}, "gap_in_hse06_ev": 4.81, "gap_in_r2scan_ev": 3.78, "levels": [{"charges": "+2/+1", "above_valence_edge_in_hse06_ev": 3.86, "below_conduction_edge_in_hse06_ev": 0.96, "above_valence_edge_in_r2scan_ev": 3.07}, {"charges": "+1/0", "above_valence_edge_in_hse06_ev": 3.68, "below_conduction_edge_in_hse06_ev": 1.14, "above_valence_edge_in_r2scan_ev": 2.97}, {"charges": "0/−1", "above_valence_edge_in_hse06_ev": 4.17, "below_conduction_edge_in_hse06_ev": 0.64, "above_valence_edge_in_r2scan_ev": 3.52}, {"charges": "+2/0", "above_valence_edge_in_hse06_ev": 3.77, "below_conduction_edge_in_hse06_ev": 1.05, "above_valence_edge_in_r2scan_ev": 3.02}], "vertical_levels": [{"from_charge": "+1", "to_charge": "+2", "above_valence_edge_in_hse06_ev": 2.06, "below_conduction_edge_in_hse06_ev": 2.75}, {"from_charge": "+1", "to_charge": "0", "above_valence_edge_in_hse06_ev": 4.67, "below_conduction_edge_in_hse06_ev": 0.14}, {"from_charge": "0", "to_charge": "+1", "above_valence_edge_in_hse06_ev": 2.47, "below_conduction_edge_in_hse06_ev": 2.34}, {"from_charge": "−1", "to_charge": "0", "above_valence_edge_in_hse06_ev": 2.56, "below_conduction_edge_in_hse06_ev": 2.26}], "u_by_charge_in_hse06_ev": {"+1": -0.18, "0": 0.5}, "states_in_hse06": [{"charge": "+2", "unpaired_electrons": 0, "lowest_of_the_charges_tried_at_fermi_levels": "below 3.77 eV", "formation_energy_in_r2scan_ev": -2.98, "correction_included_in_hse06_ev": 0.16, "bonds_of_the_added_Nb": "O at 1.81, O at 1.92, O at 1.95, O at 1.97, O at 2.02 Å", "other_minima": [{"uncorrected_energy_over_this_in_hse06_ev": 0.2, "unpaired_electrons": 0}, {"uncorrected_energy_over_this_in_hse06_ev": 0.36, "unpaired_electrons": 0}], "unpaired_electrons_tried_in_either_method": [0], "starts": {"HSE06": 3, "r²SCAN": 9}, "largest_force_ev_per_angstrom": 0.02, "relaxed_positions_of_atoms_that_moved_over_0.15_angstrom": {"La2": [9.57, 11.8, 7.78], "La4": [1.85, 3.24, 7.06], "La5": [11.83, 8.29, 2.07], "La6": [4.42, 2.03, 0.34], "La8": [10.87, 0.6, 5.04], "La11": [1.96, 1.07, 10.1], "La12": [5.89, 9.24, 5.01], "La14": [8.34, 5.04, 9.4], "La17": [0.39, 4.22, 10.54], "La18": [1.94, 1.31, 3.18], "La19": [6.84, 2.57, 7.42], "La20": [8.04, 5.8, 5.03], "La21": [7.74, 12.47, 4.76], "La22": [10.21, 7.55, 11.15], "La25": [11.89, 10.86, 10.34], "La26": [5.25, 6.55, 2.31], "La27": [1.25, 10.4, 6.27], "La29": [4.23, 4.34, 10.6], "La32": [3.53, 8.5, 8.34], "La33": [8.13, 10.8, 11.16], "La34": [2.32, 6.92, 4.83], "La37": [10.26, 2.73, 7.8], "La38": [-0.34, 4.27, 4.14], "La40": [2.0, 7.96, -0.88], "O42": [1.08, 5.17, 5.91], "O44": [12.33, 3.48, 2.42], "O45": [11.61, 0.63, 2.76], "O46": [8.03, 8.47, 10.98], "O48": [8.23, 11.14, 1.09], "O50": [7.19, 7.56, 3.68], "O53": [2.69, 3.42, -0.49], "O54": [0.12, 11.4, 8.08], "O55": [11.56, 2.71, 5.77], "O56": [3.97, 5.62, 12.7], "O57": [7.6, 10.32, 3.86], "O58": [8.64, 4.22, 7.08], "O59": [11.65, 2.4, 10.87], "O60": [4.05, 10.46, 6.84], "O61": [9.67, 5.13, 11.25], "O62": [5.65, 4.22, 8.57], "O63": [3.41, -0.02, 1.9], "O65": [3.93, 6.91, 10.08], "O66": [11.3, 9.88, -0.09], "O67": [1.31, 8.87, 3.94], "O68": [3.93, 6.37, 7.08], "O69": [6.61, 7.27, 6.58], "O70": [14.35, 14.08, 7.32], "O73": [6.5, 4.49, 2.84], "O74": [6.19, 1.49, 4.18], "O77": [6.55, 1.15, 1.01], "O78": [5.91, 2.85, 11.42], "O80": [3.94, -0.16, 10.86], "O83": [6.55, 6.56, 9.08], "O84": [1.52, 8.23, 6.94], "O86": [3.52, 2.82, 2.31], "O87": [8.91, 0.54, 3.79], "O89": [9.94, 7.13, 5.65], "O91": [6.04, 4.61, 6.02], "O92": [1.09, -0.53, 11.82], "O94": [8.35, 2.58, 9.26], "O95": [4.23, 8.31, 3.75], "O96": [8.05, 10.28, 6.71], "O98": [4.97, 11.25, 3.88], "O99": [2.43, 9.56, 0.8], "O103": [2.39, 3.57, 9.28], "Nb105": [5.62, 5.83, 7.44]}}, {"charge": "+1", "unpaired_electrons": 1, "carriers": "on or beside the defect", "formation_energy_in_r2scan_ev": 0.09, "correction_included_in_hse06_ev": 0.01, "bonds_of_the_added_Nb": "O at 1.94, O at 1.97, O at 1.97, O at 2.01, O at 2.15 Å", "atoms_with_most_spin": [{"atom": "Nb105", "spin": 0.66}], "unpaired_electrons_tried_in_either_method": [1], "starts": {"HSE06": 1, "r²SCAN": 16}, "largest_force_ev_per_angstrom": 0.042, "relaxed_positions_of_atoms_that_moved_over_0.15_angstrom": {"La3": [7.83, 2.47, 2.9], "La4": [1.85, 3.21, 7.06], "La6": [4.44, 1.98, 0.46], "La10": [7.95, 8.7, 8.36], "La11": [1.95, 1.0, 10.11], "La12": [5.89, 9.09, 5.02], "La13": [4.71, 3.6, 4.22], "La14": [8.37, 5.09, 9.26], "La17": [0.36, 4.16, 10.54], "La19": [6.8, 2.68, 7.19], "La20": [8.0, 5.89, 5.17], "La22": [10.21, 7.49, 11.15], "La25": [11.94, 10.8, 10.38], "La29": [4.26, 4.18, 10.56], "La30": [6.07, 11.82, 1.85], "La32": [3.57, 8.7, 8.23], "La33": [8.32, 10.8, 11.18], "La37": [10.27, 2.76, 7.75], "La41": [11.3, 1.4, 13.04], "O43": [2.42, 9.29, 10.2], "O44": [12.3, 3.52, 2.42], "O45": [11.49, 0.66, 2.79], "O46": [8.06, 8.47, 10.99], "O48": [8.19, 11.03, 1.1], "O51": [9.18, 4.64, 3.49], "O53": [2.73, 3.36, -0.42], "O54": [0.23, 11.36, 8.14], "O55": [11.54, 2.73, 5.71], "O56": [4.16, 5.88, 12.28], "O58": [8.68, 4.26, 6.98], "O59": [11.67, 2.36, 10.92], "O60": [4.0, 10.6, 6.89], "O61": [9.66, 5.07, 11.19], "O62": [5.82, 4.21, 8.74], "O63": [3.31, -0.18, 2.03], "O65": [4.13, 6.6, 9.38], "O66": [11.07, 9.94, -0.12], "O68": [4.55, 7.24, 6.6], "O69": [7.69, 8.04, 6.15], "O70": [14.21, 14.07, 7.32], "O71": [5.36, 10.22, 0.29], "O74": [6.47, 2.01, 4.81], "O75": [7.34, -0.24, 10.21], "O77": [6.44, 1.09, 1.37], "O80": [3.96, -0.21, 10.94], "O83": [6.69, 6.71, 8.88], "O84": [1.54, 8.25, 6.93], "O86": [3.47, 2.76, 2.39], "O91": [5.81, 4.8, 6.17], "O92": [1.11, -0.6, 11.85], "O94": [8.45, 2.61, 9.24], "O96": [7.86, 10.82, 6.93], "O98": [5.18, 11.39, 4.01], "O99": [2.11, 9.29, 0.9], "O103": [2.36, 3.45, 9.32], "Nb105": [5.32, 5.88, 7.74]}}, {"charge": "0", "unpaired_electrons": 0, "carriers": "on or beside the defect", "lowest_of_the_charges_tried_at_fermi_levels": "above 3.77 eV and below 4.17 eV", "formation_energy_in_r2scan_ev": 3.06, "bonds_of_the_added_Nb": "O at 1.88, O at 1.94, O at 1.98, O at 2.04 Å", "other_minima": [{"uncorrected_energy_over_this_in_hse06_ev": 0.33, "unpaired_electrons": 2, "carriers": "some trapped elsewhere in the film"}, {"uncorrected_energy_over_this_in_hse06_ev": 0.39, "unpaired_electrons": 2}], "unpaired_electrons_tried_in_either_method": [0, 2], "starts": {"HSE06": 4, "r²SCAN": 23}, "largest_force_ev_per_angstrom": 0.018, "relaxed_positions_of_atoms_that_moved_over_0.15_angstrom": {"La4": [2.01, 3.34, 7.12], "La6": [4.56, 2.07, 0.4], "La7": [7.99, 1.84, 11.2], "La8": [10.74, 0.52, 5.05], "La10": [7.9, 8.69, 8.36], "La11": [1.98, 1.08, 10.16], "La12": [5.92, 9.04, 5.01], "La14": [8.33, 5.11, 9.17], "La17": [0.3, 4.19, 10.54], "La19": [6.87, 2.61, 7.13], "La20": [8.09, 5.9, 5.17], "La22": [10.17, 7.49, 11.14], "La25": [11.93, 10.83, 10.36], "La27": [1.24, 10.36, 6.26], "La29": [4.27, 4.3, 10.53], "La30": [6.03, 11.81, 1.86], "La32": [3.61, 8.61, 8.32], "La33": [8.29, 10.84, 11.17], "La37": [10.36, 2.77, 7.66], "La41": [11.31, 1.41, 13.05], "O44": [12.3, 3.49, 2.39], "O45": [11.5, 0.61, 2.78], "O46": [8.06, 8.5, 10.95], "O48": [8.17, 11.01, 1.08], "O51": [9.2, 4.62, 3.45], "O52": [9.54, 7.04, 8.74], "O53": [2.8, 3.35, -0.48], "O55": [11.52, 2.67, 5.59], "O56": [3.93, 5.61, 12.55], "O58": [8.75, 4.25, 6.91], "O59": [11.68, 2.38, 10.95], "O60": [3.84, 10.64, 6.99], "O61": [9.56, 5.05, 11.15], "O62": [5.89, 4.19, 8.62], "O65": [4.0, 6.84, 9.92], "O66": [11.09, 9.91, -0.16], "O68": [4.68, 7.29, 6.59], "O69": [7.79, 8.07, 6.12], "O70": [14.27, 14.22, 7.37], "O71": [5.34, 10.24, 0.29], "O72": [5.76, 9.58, 9.31], "O73": [6.38, 4.31, 2.55], "O74": [6.49, 1.93, 4.77], "O75": [7.32, -0.18, 10.21], "O77": [6.44, 1.05, 1.4], "O78": [5.99, 2.86, 11.45], "O80": [3.99, -0.16, 10.99], "O83": [6.59, 6.72, 8.89], "O84": [1.58, 8.19, 6.98], "O89": [10.29, 6.89, 5.37], "O91": [5.89, 4.7, 5.99], "O92": [1.11, -0.57, 11.85], "O94": [8.52, 2.6, 9.15], "O96": [7.78, 10.85, 6.95], "O98": [5.23, 11.39, 4.08], "O99": [2.05, 9.28, 0.99], "O103": [2.36, 3.57, 9.39], "Nb105": [5.46, 5.75, 7.48]}}, {"charge": "−1", "unpaired_electrons": 1, "carriers": "on or beside the defect", "lowest_of_the_charges_tried_at_fermi_levels": "above 4.17 eV", "formation_energy_in_r2scan_ev": 6.58, "correction_included_in_hse06_ev": 0.1, "bonds_of_the_added_Nb": "O at 1.91, O at 1.93, O at 1.94, La at 3.68 Å", "atoms_with_most_spin": [{"atom": "Nb105", "spin": 0.75}], "other_minima": [{"uncorrected_energy_over_this_in_hse06_ev": 0.16, "unpaired_electrons": 1}, {"uncorrected_energy_over_this_in_hse06_ev": 0.27, "unpaired_electrons": 3, "carriers": "some trapped elsewhere in the film"}], "unpaired_electrons_tried_in_either_method": [1, 3], "starts": {"HSE06": 3, "r²SCAN": 19}, "largest_force_ev_per_angstrom": 0.017, "relaxed_positions_of_atoms_that_moved_over_0.15_angstrom": {"La4": [2.13, 3.44, 7.04], "La6": [4.29, 2.12, -0.01], "La8": [10.76, 0.56, 5.11], "La13": [4.69, 3.36, 3.97], "La14": [8.29, 5.1, 9.29], "La20": [8.14, 5.85, 5.23], "La27": [1.26, 10.28, 6.21], "La29": [4.38, 4.58, 10.45], "La30": [5.92, 12.23, 1.83], "La32": [3.63, 8.56, 8.33], "La37": [10.41, 2.8, 7.76], "La40": [2.06, 7.91, -0.89], "O46": [8.2, 8.64, 11.35], "O49": [2.98, 2.11, 5.04], "O55": [11.47, 2.7, 5.62], "O56": [3.97, 5.76, 12.59], "O57": [7.76, 10.06, 4.09], "O60": [3.65, 10.78, 7.06], "O61": [9.53, 5.04, 11.27], "O62": [5.82, 4.33, 8.39], "O63": [3.11, -0.36, 2.16], "O65": [4.01, 7.02, 10.0], "O68": [4.57, 7.16, 6.49], "O69": [7.8, 8.0, 6.25], "O70": [14.29, 14.32, 7.24], "O71": [5.55, 10.72, -0.04], "O73": [6.43, 4.3, 2.44], "O77": [6.39, 1.14, 0.82], "O78": [5.89, 2.89, 11.22], "O83": [6.85, 6.77, 9.55], "O84": [1.59, 8.13, 6.95], "O86": [3.43, 2.62, 2.07], "O89": [10.3, 6.86, 5.36], "O91": [6.19, 4.24, 5.69], "O94": [8.46, 2.53, 9.18], "O96": [7.79, 10.85, 6.95], "O98": [5.15, 11.23, 4.0], "O99": [2.43, 9.48, 0.82], "O103": [2.56, 4.27, 9.14], "Nb105": [5.24, 5.41, 6.9]}}]}